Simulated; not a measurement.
{"formula": "WPtCu", "space_group": "P4/nmm", "property": "Bader charges", "method": {"name": "r²SCAN, with Bader's analysis of the density", "program": "our DFT code", "known_error": "In our tests on over 100 crystals, our DFT code's and VASP's mean charges of an element differed by 0.01 e in the median, and by about 0.3 e at most, in perchlorates, where our DFT code's match a calculation with all the electrons."}, "notes": ["A Bader charge is not an oxidation state: in a salt it's usually smaller, and in an alloy it also counts how the atoms share the space.", "Our own script averages the atoms' charges, and gives any maximum of the density on a bond between two like atoms of a non-metal or metalloid to those atoms.", "Electrons between the atoms, as in an electride, count as an atom's unless the density has a maximum there.", "The values leave out spin–orbit coupling."], "values": {"mean_charges_e": {"W": 0.53, "Pt": -0.69, "Cu": 0.16}, "mean_basin_volumes_Å3": {"W": 14.5, "Pt": 16.9, "Cu": 11.2}}, "structure": {"origin_choice": 2, "cell": {"a": 2.756, "c": 11.207}, "sites": [["W", "2c", 0.25, 0.25, 0.097], ["Pt", "2c", 0.25, 0.25, 0.7329], ["Cu", "2c", 0.25, 0.25, 0.4321]], "relaxed_in": "r²SCAN", "starting_structure": "a calculated one from the Alexandria database"}, "ground_state": {"method": "r²SCAN", "program": "our DFT code", "energy_above_hull_meV_per_atom": 34, "magnetic_order": "none"}, "run_times": {"this_property": ["Our DFT code, r²SCAN single point with Bader charges (6 atoms, 972 k-points): 18 s on 4 vCPUs (AMD EPYC)."]}}